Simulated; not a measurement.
{"formula": "CaPt4Ge2", "space_group": "P4_2/mnm", "property": "electric field gradients and quadrupole couplings", "method": {"name": "r²SCAN", "program": "dft", "known_error": "These runs use's own PAW data, which differ from the ground state's."}, "notes": ["The gradients are for atoms at rest. Vzz is the tensor's principal value of largest size. A coupling is the size of eQVzz/h, for the isotope's tabulated quadrupole moment Q (Stone, IAEA, INDC(NDS)-0833, 2021).", "Spin–orbit coupling is left out, which can move the gradients at and beside Pt. In our tests it moved some heavy elements' by next to nothing, and Bi's in Bi₂Se₃ by over half.", "We haven't compared a gradient at Pt with measurement, so the known error doesn't cover it."], "caution": "Some of these results are doubtful; see the notes after them.", "values": {"sites": {"Ca": {"Vzz_1e21_V_per_m2": 1.84, "asymmetry": 0.4, "isotope": "43Ca", "quadrupole_coupling_size_MHz": 1.81, "highest_NQR_line_MHz": 0.382}, "Pt": {"Vzz_1e21_V_per_m2": -8.42, "asymmetry": 0.61, "Vzz_axis": "at right angles to c"}, "Ge": {"Vzz_1e21_V_per_m2": 6.07, "asymmetry": 0.24, "isotope": "73Ge", "quadrupole_coupling_size_MHz": 28.7, "highest_NQR_line_MHz": 4.77}}}, "structure": {"cell": {"a": 7.854, "c": 3.916}, "sites": [["Ca", "2a", 0, 0, 0], ["Pt", "8i", 0.1737, 0.5761, 0], ["Ge", "4f", 0.2733, 0.2733, 0]], "relaxed_in": "r²SCAN", "starting_structure": "a calculated one from the Alexandria database"}, "ground_state": {"method": "r²SCAN", "program": "dft", "energy_above_hull_meV_per_atom": 12, "magnetic_order": "none"}, "notes_on_the_results": {"notes": ["By Löwdin's projections in the DFT code, Pt's d orbitals hold 9.03 electrons, and dxy + dx²−y² − (dxz + dyz)/2 − dz² is +0.02, with z along the axis of Vzz. These counts move charge from anions to cations, so they compare only between sites with like neighbours, and to about 0.03 electron. A positive imbalance makes Vzz more positive, but uneven p orbitals, which aren't counted, often outweigh it.", "The gradient at Pt is what is left of large parts that cancel.", "At Ca and Ge, a coarser mesh of k-points may change the gradient by up to a quarter, or by 0.04 × 10²¹ V/m² where it is small."]}, "run_times": {"this_property": ["r²SCAN single point with electric field gradients (14 atoms, 784 k-points): 66 s on 4 vCPUs (Intel Xeon).", "r²SCAN single point with electric field gradients on a coarser k-mesh as a check (14 atoms, 400 k-points): 63 s on 4 vCPUs (Intel Xeon).", "r²SCAN single point (14 atoms, 400 k-points): 41 s on 4 vCPUs (AMD EPYC).", "Together these used 11 vCPU-minutes."]}}